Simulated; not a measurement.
{"formula": "K2MnP2S6", "space_group": "P2_1/c", "property": "electronic permittivity and Born charges", "method": {"name": "HSE06 perturbation theory, with the ions held, on the structure from r²SCAN+rVV10, in its magnetic order", "program": "dft", "known_error": "In our tests of HSE06 on 15 magnetic insulators, beside four in which it gave no value or didn't finish, the electronic permittivity was typically 6% from the measured one, and no crystal's mean error was much over 10%, except in two compounds of Eu, whose values were 20 and 51% too high."}, "notes": ["The indices and the reflectance, at normal incidence, hold well below the gap and above the vibrations, and the polarisability is by Clausius and Mossotti's relation. A single permittivity is a mean over directions, and the single index and the reflectance follow from the mean electronic permittivity. The principal indices are listed lowest first, and the birefringence is their spread.", "Tensors have x along a and y in the plane of a and b, and a Born tensor is that of the atom at its site's listed position, with a row for each direction of the field. An element's sites are numbered in the structure's order.", "The structure's stability wasn't tested in HSE06.", "The remaining notes are on the crystal's structure and ground state.", "Without a U, the gap in r²SCAN+rVV10 of a compound with moments on an open d shell can be several times too narrow.", "r²SCAN+rVV10 can choose the wrong magnetic order, or give one to a crystal that really has none."], "values": {"electronic_permittivity": 4.04, "refractive_index": 2.01, "principal_refractive_indices": [1.911, 1.951, 2.162], "birefringence": 0.251, "reflectance_below_the_gap": 0.113, "electronic_polarisability_Å3_per_formula_unit": 31.9, "electronic_permittivity_tensor": [[4.68, 0, -0.02], [0, 3.81, 0], [-0.02, 0, 3.65]], "born_charges_e": [{"site": "K", "mean": 1.33, "tensor": [[1.23, 0.09, -0.06], [0.09, 1.45, -0.01], [-0.09, -0.03, 1.3]]}, {"site": "Mn", "mean": 1.99, "tensor": [[3.28, 0.03, -0.01], [-0.1, 1.14, 0.15], [-0.2, 0.22, 1.55]]}, {"site": "P", "mean": 1.98, "tensor": [[3.17, 0.09, -0.39], [0.1, 1.64, 0.38], [-0.18, 0.26, 1.14]]}, {"site": "S1", "mean": -1.38, "tensor": [[-1.83, 0.3, -0.07], [0.25, -1.11, 0.34], [-0.11, 0.45, -1.19]]}, {"site": "S2", "mean": -1.46, "tensor": [[-1.87, 0.4, 0.18], [0.33, -1.73, -0.15], [0.08, 0.05, -0.78]]}, {"site": "S3", "mean": -1.46, "tensor": [[-2.34, 0.19, 0.34], [0.24, -0.82, -0.21], [0.4, -0.25, -1.23]]}]}, "structure": {"cell": {"a": 6.158, "b": 12.076, "c": 8.488, "beta": 122.85}, "sites": [["K", "4e", 0.309, 0.1869, 0.5302], ["Mn", "2a", 0, 0, 0], ["P", "4e", 0.3476, 0.5364, 0.3634], ["S", "4e", 0.0645, 0.0791, 0.7427], ["S", "4e", 0.2145, 0.6701, 0.4305], ["S", "4e", 0.459, 0.0656, 0.263]], "relaxed_in": "r²SCAN+rVV10", "starting_structure": "a calculated one from the Materials Project"}, "ground_state": {"method": "r²SCAN+rVV10", "program": "dft", "energy_above_hull_meV_per_atom": 0, "magnetic_order": "antiferromagnetic"}, "run_times": {"this_property": ["HSE06 single point (44 atoms, 6 k-points, spin-polarised): 92 s on 16 vCPUs (Intel Xeon).", "HSE06 DFPT permittivity and Born charges with their ground state (44 atoms, 6 k-points, further k-points of its own for the field's response, spin-polarised): 23 min on 32 vCPUs (Intel Xeon).", "Together these used 12 vCPU-hours."]}}